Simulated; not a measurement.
{"formula": "LuCo3B2", "space_group": "P6/mmm", "property": "relaxed structure and ground state", "method": {"name": "PBEsol", "program": "dft", "in_general": "The crystal is relaxed with density functional theory in a plane-wave PAW code, using PBEsol, a GGA functional, with spin. DFT starts from a learned potential's guess (PET-MAD or PET-OMat) where that lies near the starting structure, and from the starting structure too where the guess goes far. A few collinear magnetic orders are tried wherever a moment survives, and the relaxation keeps the starting symmetry unless such an order lowers it. All this is at 0 K, for perfectly ordered crystals, without zero-point energy, spin–orbit coupling, a Hubbard U or long-range dispersion forces."}, "values": {"volume_Å3_per_atom": 10.28, "density_g_per_cm3": 10.05, "formation_energy_eV_per_atom": -0.592, "band_gap_eV": 0.0, "magnetic_order": "none"}, "structure": {"cell": {"a": 4.89, "c": 2.978}, "sites": [["Lu", "1a", 0, 0, 0], ["Co", "3g", 0.5, 0, 0.5], ["B", "2c", "1/3", "2/3", 0]], "relaxed_in": "PBEsol", "starting_structure": "a measured one from the Crystallography Open Database", "before_relaxation": {"space_group": "P6/mmm", "cell": {"a": 4.959, "c": 3.035}, "sites": [["Lu", "1a", 0, 0, 0], ["Co", "3g", 0.5, 0, 0.5], ["B", "2c", "1/3", "2/3", 0]]}}, "measured": ["Measured at an unlisted temperature: a = 4.959 Å and c = 3.035 Å (Dopovidi Akademii Nauk Ukrains'koi RSR, Seriya A: Fiziko-Tekhnichni ta Matematichni Nauki, page 939, 1969; COD 1510620). The relaxed volume is 4.6% smaller."], "notes_on_the_results": {"notes": ["Relaxed LuCo₃B₂: space group P6/mmm, 6 atoms in the primitive cell, 10.28 Å³ per atom, 10.05 g/cm³", "Neighbours: Lu has 6 B at 2.82 Å, 12 Co at 2.86 Å and 2 Lu at 2.98 Å. Co has 4 B at 2.05 Å, 4 Co at 2.45 Å and 4 Lu at 2.86 Å. B has 6 Co at 2.05 Å and 3 Lu at 2.82 Å [BCo₆Lu₃ tricapped trigonal prism].", "Formation energy: −0.592 eV per atom, from hcp Lu (space group P6_3/mmc), ferromagnetic hcp Co (space group P6_3/mmc) and α-rhombohedral B (space group R-3m).", "Magnetism: no moments. No lower state came from starting with parallel or opposed spins.", "Band gap (PBEsol): none, so it is a metal. The density of states at the Fermi level, averaged over about 0.1 eV, is 0.47 per eV per atom."]}, "run_times": {"this_calculation": ["PBEsol single point, 12 runs: from 3 s (6 atoms, 200 k-points, spin-polarised) to 18 s (12 atoms, 384 k-points, spin-polarised, light settings) on 4 vCPUs (AMD EPYC), summing to 85 s.", "PBEsol relaxation, 2 runs (6 atoms): 10 s (768 k-points, 6 steps) and 11 s (1,700 k-points, 5 steps) on 4 vCPUs.", "PBEsol single point with band energies (6 atoms, 832 k-points, bands at 296 k-points): 6 s on 4 vCPUs (AMD EPYC).", "Together these used 7.5 vCPU-minutes."]}}